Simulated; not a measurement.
{"film": "Rh", "face": "Rh(100)", "precursor": "Rh(acac)(CO)2", "co_reactants": ["Al(CH3)3"], "abbreviations": {"Hacac": "acetylacetone (enol), C5H8O2", "acac": "acetylacetonate, C5H7O2"}, "about": "A calculated cycle of thermal atomic layer deposition (ALD), in growth on one face of the film itself, so it says nothing of nucleation on another material. Its values are calculated, and use a measurement only where they say so. The precursor and the process may never have been tried, and volatility wasn't calculated. * marks an adsorbed species, (g) a gas and (s) a solid. Formulas show which atoms are joined, and no multiple bonds.", "caveat": "In rev-vdW-DF2's tests of this slab with Cl, CO and an adatom, a finer k-mesh than the energies' moved an energy of adsorption by up to 0.01 eV (0.6%), a wider cell (where the site was the same) by 0.007 eV (0.4%), and more held layers by 0.02 eV (1.1%), where the percentages are of those energies' mean size.", "series": ["Thermal ALD on Rh(100) with Al(CH3)3, in which the metal's precursor changes", "Thermal ALD on Rh(100) from Rh(acac)(CO)2, in which the co-reactant changes", "Thermal ALD from Rh(acac)(CO)2 and Al(CH3)3, in which the film or its face changes"], "conditions": "Rh(acac)(CO)2 at 10 Pa for 2 s, then Al(CH3)3 at 100 Pa for 10 s, each followed by 5 s in vacuum. Single Al(CH3)3 units are in equilibrium with larger molecules, which are taken to land as such units with no barrier.", "method": {"slab": "The slab was cut from the crystal at rev-vdW-DF2's lattice (a = 3.811 Å), and is 7.6 Å thick, with its lowest 60% of atoms held. In rev-vdW-DF2 its surface energy is 14% above that of the lowest face that was tried, (111).", "dft": "Plane-wave PAW DFT in our DFT code. Each adsorbed fragment and each step was calculated alone on a slab about 11 to 14 Å wide. Learned potentials proposed poses and paths, and rev-vdW-DF2 gave the structures and the adsorbates' harmonic vibrations. r²SCAN+rVV10, optB88-vdW and RPBE are single points on those. optB88-vdW is close kin to rev-vdW-DF2, so their agreement shows little. RPBE has no dispersion, and can leave a molecule unbound on those structures, which acts as a false barrier to its landing, so its kinetics means little for bulky precursors.", "network": "The steps were listed by rule: the loss of each ligand, the scissions of small fragments, chosen transfers of H and of ligands, and the ways to volatile products. A step outside that list may be faster. A metal complex or silane that any of our cycles doses is taken only in the pose in which it lands, even where a step makes it on the face. Some have a form that is lower by 0.2 to about 2 eV, so such a step can be far too slow. A larger ligand breaks down only by the one or two routes that a rough search with the learned potential PET-MAD found easiest, and takes H in one order. That choice matters: for one Ru precursor, adding other cycles' carbon fragments cut the growth 7 to 600 times, and the precursor's own deposition thousands of times. The co-reactant by itself runs on all this cycle's steps, which depend on the precursor's ligands, so its own deposit, and whether growth counts as self-limited, can differ greatly between cycles on one face.", "rates": "Harmonic transition-state theory, on the adsorbates' own modes less a saddle's lowest, with those under 50 cm⁻¹ raised to that, and ideal gases with their full entropy. There's no tunnelling, and equivalent paths count once. Diffusion and a molecule's landing in its adsorbed state are assumed to have no barrier. An atom joins or leaves a solid, with no barrier, as a bare adatom. On a flat face a lone one usually lies well above the solid, so the last ligand may leave more easily at a real step or island. A metal atom can also do so with one of the face's O, as at a kink, and in a further run with one halogen. Either can give etching, which may or may not be real. Where DFT's layers of a compound film's own elements, or of Al or Zn, gather into islands, atoms also pass straight between those and the solids, which can speed etching as well as growth, though a step's values are a lone adatom's. Other atoms first have to leave theirs.", "simulation": "Our own mean-field rate equations, with 15 sites a nm² and nothing fitted to measurements, ran from the clean face for up to 100 cycles. Residues can go on building up for thousands, so even a growth that isn't marked as still changing may later fall, or stop. By-products never return, one with a metal, Si or B but no C or H leaves no faster than its vapour pressure in that functional allows (where it isn't also a reactant, and the calculated solids and 100 Pa of O2 can make it up; RPBE's is often many powers of ten above the others', and can give false etching), and the face keeps its structure. In a cycle, residues stay on top and block the face, and a solid that their chemical potentials favour is only noted. The precursor was also run by itself, on the steps that all its cycles on this face share, and once more with its metal's carbides, nitrides, oxides and phosphides free to grow and one atomic layer of the film within reach. Any carbon of its own can also become graphite, with no barrier, in a third such run, and in no other. In those three its own O, and its N except on a nitride, are crowded as its other fragments are. No other solid has a surface of its own, so the model can miss the growth of an oxide that ends a real window. The cycles ended sooner only where they repeated exactly, or were very slow to integrate. Any others are marked as still changing if their deposit varied by over 5% plus 0.005 atoms a nm² in the last 30, unless they swing. A swing's mean can depend on the time steps. Bare foreign adatoms that are under 1e-20 a site name no solid, unless the face also holds islands of them, or bare carbon chains.", "crowding": "A fragment's binding weakens as in DFT's layers of it, or of one with the same two or more atoms other than H, and steeply beyond the densest, which a small cell can make too sharp for a large ligand. Any other, and NH3, is raised by the layer's spreading pressure times its van der Waals footprint, and if it's volatile by at most its binding. Any attraction in DFT's layers is left out, unless single atoms gather into islands. A gas with a calculated vapour pressure counts as volatile above 1e-4 Pa, a sharp switch that can itself start or stop the growth. Only this cycle's own layers lend their curves, so another cycle on this face may crowd the same fragment differently. A molecule that may lie on top of the layer takes almost no room, so one that evaporates slowly can pile up past a layer. A metal complex's saddle is raised as its reactants are, and any other by the mean of its two sides. There are no hydrogen bonds between unlike species, so NH3 and H2O are hindered too much. In 5678 of our rev-vdW-DF2 calculations of a fragment or a saddle in a layer of another, made after this rule was chosen, the mean rise was 0.52 eV, and 0.80 eV by this rule, whose mean error was 0.50 eV (77% of the rises' mean size). 40% of those layers were of O, CO, Cl or F, and 75% on pure metals. A full layer can jam, since a step's products need their whole size in it, which can give a false lack of growth. Growth can be very sensitive to those sizes: making one residue 7% smaller cut one cycle's a hundredfold, and giving fragments that differ only in H their own sizes, in place of one, moved some onsets by over 200 K, in several functionals alike. The model also assumes that H crowds only H, that bare metal atoms crowd only each other, that a co-reactant's own O, N, halogen, Si, B, Al or Zn species crowd only each other (but for O beside a halide or oxide precursor), and that all the rest crowd each other. In DFT's layers those groups do crowd each other. The assumption stands in for a real layer's defects and for reactions on top of it, so the groups' amounts can add up to more than a real face holds. One further run has a single group. Where a layer was calculated in two cells, and its lone fragment binds more strongly in the wider one than in the narrower, that gain is left out, as is any smaller repulsion."}, "checks_against_measurements": ["This model missed our pass mark against published processes (70% of each outcome right, and temperatures within 50 K, better than guessing their median and 75% in order). So did an earlier version, whose cases guided its changes. It ran at its own doses, on flat faces, and is fitted to no case, but wasn't built blind to any. Growth counted, self-limited or not, at any temperature that the paper tried, unless one foreign solid stayed favoured. The figures are rev-vdW-DF2's. Its new cases are too few for a pass. Of 6 processes that grew the metal, it grew it in 3, but all of those are just old cases with one more dose. In 6 that grew an oxide or a nitride, it grew no metal, but nothing else either. For 7 precursors, its temperatures of decomposition were a mean 219 K from the published ones (42% of the absolute temperature; +162 K with its sign), or 120 K (23%; +40 K) if their carbon can become graphite, against 85 K for guessing their median. Many of the published ones are only upper bounds, and one is disputed. On the old cases, which are no test of the changes, it grew the metal in 19 of the 24 that did (RPBE in 4, and rev-vdW-DF2 in 2 if every adsorbate crowds every other), and wrongly in 3 of the 11 that didn't. It was off by 78 K (16%; +58 K) in 18 lowest reported temperatures of growth, against 47 K for guessing, and by 267 K (50%; +255 K) in 8 of decomposition, or 126 K (24%; +37 K) with graphite, against 86 K. Temperatures outside 50 to 650 °C count as those ends, and without graphite 9 of the 15 precursors didn't decompose below 650 °C. Most of the processes that grew the metal burn the ligands of Ru, Rh or Ir, and none confirms the model's growth from a chloride, or of a silicide or an aluminide.", "The model also missed our pass mark on published processes for Co, Cu, Ni, Pt, W and four nitrides, with no silicide or aluminide among them. They were listed beforehand, but the model was then changed after runs on closely related cycles, and a few weren't calculated. In rev-vdW-DF2 it grew the metal in 13 of 15 that did (7 if every adsorbate crowds every other, and 4 in RPBE), though two of those were only a Cu precursor's own decomposition. The count stayed at 13 until more of nitrogen's steps were added, which made it 14, but that came after these results had been seen, so the gain is no test. It grew the metal in just 2 of 12 more that had been set aside as poorer tests. It grew a conducting nitride in 2 of 10 that did, and only from 450 °C. Of 28 that gave an oxide, another nitride or nothing, it wrongly grew the conductor in 11 (4 with that crowding), and nothing in 14. With O₂ or O₃ as the only co-reactant, all 12 processes of Co, Cu, Ni and W really gave oxides, but it gave the metal in 7. It was off by a mean 122 K (23% of the absolute temperature; +89 K with its sign) in 11 lowest reported temperatures of growth, most of all on the nitrides, against 79 K for guessing their median. In 11 temperatures of decomposition, many only bounds and none on Cu or Ni, it was off by 264 K (51%; +264 K), or 135 K (26%; +84 K) with graphite, against 66 K. Those figures count as 650 °C the 2 that didn't grow below that, and the 7 that didn't decompose (1 with graphite).", "Against the tabulated enthalpies of 26 whole reactions of 12 precursors (halides, carbonyls and RuO₄), for each molecule of precursor, the mean absolute error was 1.57 eV (47% of the mean size) in rev-vdW-DF2, 1.59 (47%) in r²SCAN+rVV10, 1.94 (57%) in optB88-vdW and 1.76 (52%) in RPBE. Every one was too far uphill in every method, so the methods' spread doesn't show this error. VASP repeated three of them in all but RPBE, and was a further 0.05 to 0.36 eV uphill (2% to 13% of the error). In rev-vdW-DF2, 93 differences between them of over 0.3 eV (5.1 on average) were 15% off, and 95% had the right sign. So rev-vdW-DF2 missed our pass mark (0.5 eV and 15%). For 3 that burn two precursors' ligands, the mean absolute error was 5.53 eV (8.9% of the mean size) in rev-vdW-DF2, 4.46 (7.1%) in r²SCAN+rVV10, 5.67 (9.1%) in optB88-vdW and 4.88 (7.8%) in RPBE. So rev-vdW-DF2 missed our pass mark (the same).", "Against 15 barriers of small molecules on Ru, Rh, Ir and NiAl, derived from measurements (three are those of functionals that match molecular beams, one of them RPBE), the mean absolute error was 0.41 eV (46% of the mean size) in rev-vdW-DF2, 0.50 (55%) in r²SCAN+rVV10, 0.35 (39%) in optB88-vdW and 0.16 (18%) in RPBE. On average rev-vdW-DF2 put the 7 from the gas 0.56 eV (77%) too low, the 5 splittings on the surface 0.29 eV (31%) too low and the 3 recombinations 0.28 eV (22%) too high. In rev-vdW-DF2, 29 differences between them of over 0.2 eV (0.87 on average) were 58% off, and 86% had the right sign. So rev-vdW-DF2 missed our pass mark (0.2 eV and 25%, with differences under 50% off and 85% right in sign). RPBE met it. Trends between faces are barely tested. No measured case had a halogen, a precursor or a large ligand, or was on Mo or a silicide.", "Against 9 binding energies of H, O and small molecules on Ru, Rh and Ir, derived from measurements, the mean absolute error was 0.33 eV (29% of the mean size) in rev-vdW-DF2, 0.49 (43%) in r²SCAN+rVV10, 0.33 (29%) in optB88-vdW and 0.29 (25%) in RPBE. In rev-vdW-DF2, all of them were too strong. RPBE's error is mostly that of NH₃ and two alkanes, which it binds too weakly or not at all. In rev-vdW-DF2, 7 differences between them of over 0.2 eV (0.61 on average) were 25% off, and 100% had the right sign. So rev-vdW-DF2 missed our pass mark (0.2 eV and 25%, with differences under 50% off and 85% right in sign). Trends between faces are barely tested. No measured case had a halogen, a precursor or a large ligand, or was on Mo or a compound."], "this_network": {"fragments": 60, "steps": {"with a saddle": 86, "with no saddle on their lowest proposed path": 1, "left out for want of a value": 1}, "layers": 13, "left_out": ["Al(acac)(CH3)2* → Al(CH3)2* + acac*"]}, "how_steps_are_given": "Each functional's list is the reaction energy and the barrier (electronic, in eV), and log10 of the rate constant per second at 200, 300 and 400 °C. All are for the bare face, and count from reactants that lie apart, so crowding changes them. A rate is the constant times each reactant's coverage, and a landing's is for one site at its dose's pressure. The bonds and the prefactor are rev-vdW-DF2's, and the prefactor goes with the electronic barrier at 300 °C. The lists of fastest steps rank only scissions, chosen transfers and desorption, and not additions or most other reverse steps, which may be faster.", "cycle": {"simulation": "rev-vdW-DF2's at 400 °C", "outcome": "no growth of Rh, with solid C favoured", "route": "A closed route for one unit of film, which doesn't run at any useful rate. It's pieced together from the commonest steps in any of that simulation's cycles, with a preference for taking up a co-reactant and for ordinary by-products. It builds more of a large ligand than it takes up, by running that ligand's breakdown backwards. That is unlikely to be real, as the listed steps can make few other large molecules.", "net": {"reaction": "Rh(acac)(CO)2(g) + 3/2 Al(CH3)3(g) → Rh(s) + 3/2 Al(acac)(CH3)2(g) + 1/8 Hacac(g) + 3/8 CO2(g)", "electronic energy, and free energy at 200, 300 and 400 °C with each gas at 1 bar, in eV": {"rev-vdW-DF2": [-4.33, -3.41, -3.25, -3.09], "r²SCAN+rVV10": [-4.56, -3.65, -3.49, -3.33], "optB88-vdW": [-4.27, -3.35, -3.19, -3.03], "RPBE": [-3.35, -2.43, -2.27, -2.11]}, "agreement": "The functionals agree on the sign at 300 °C, where they differ by up to 1.22 eV, or 40% of its mean size.", "by_other_methods": {"about": "Enthalpy at 298 K, partly from measurement. The gases and the solid's free atoms are in each method, in Gaussians, with rev-vdW-DF2's vibrations. The atoms condense by their elements' measured enthalpies of sublimation (CRC Handbook, 2000), and a compound forms from its elements in rev-vdW-DF2. It has no spin–orbit coupling, whose lowering of a heavy atom would put deposition further downhill. No rate or simulation uses it. Against the tabulated enthalpies of 12 reductions of gaseous halides and oxides by H₂, the mean absolute error was 0.46 eV (20% of the mean size) in ωB97M-V, 0.55 (23%) in ωB97M(2) and 0.35 (15%) in CCSD(T). So ωB97M-V missed our pass mark (0.5 eV and 15%). On the 26 reactions by which the slabs' methods were checked, the mean absolute error was 0.72 eV (21% of the mean size) in ωB97M-V, 0.85 (25%) in ωB97M(2) and 0.32 (9.4%) in CCSD(T). On the 3 that burn ligands, the mean absolute error was 1.68 eV (2.7% of the mean size) in ωB97M-V, 1.68 (2.7%) in ωB97M(2) and 0.32 (2.1%) in CCSD(T) (on the 1 that gave a value). No scored case had Rh or Ir.", "enthalpy_at_25_°C_eV": {"CCSD(T)": -4.18, "ωB97M-V": -4.73, "ωB97M(2)": -4.03}}}, "doses": [{"dose": "Rh(acac)(CO)2", "sum": "Rh(acac)(CO)2(g) + 9/2 Al(CH3)* → Rh(s) + 3/2 Al(acac)(CH3)2(g) + 3 Al* + 1/8 Hacac(g) + 3/8 CO2(g)", "steps": [{"step": "Rh(acac)(CO)2(g) → Rh(acac)(CO)2*", "rev-vdW-DF2": [-4.09, 0.0, 3.7, 3.7, 3.6], "r²SCAN+rVV10": [-4.88, 0.0, 3.7, 3.7, 3.6], "optB88-vdW": [-4.0, 0.0, 3.7, 3.7, 3.6], "RPBE": [-1.32, 0.0, 3.7, 3.7, 3.6]}, {"step": "Rh(acac)(CO)2* → Rh(acac)(CO)* + CO*", "rev-vdW-DF2": [-0.08, 0.23, 10.5, 10.9, 11.2], "r²SCAN+rVV10": [-0.06, 0.2, 10.8, 11.1, 11.4], "optB88-vdW": [-0.08, 0.22, 10.6, 11.0, 11.3], "RPBE": [-0.21, 0.2, 10.8, 11.2, 11.4], "bonds_at_the_saddle": "Rh–C 2.75 Å", "log10_prefactor": 12.9}, {"step": "Rh(acac)(CO)* → Rh(acac)* + CO*", "times": "1/8", "rev-vdW-DF2": [0.16, 0.48, 7.9, 8.8, 9.4], "r²SCAN+rVV10": [0.16, 0.44, 8.2, 9.1, 9.7], "optB88-vdW": [0.17, 0.47, 8.0, 8.8, 9.5], "RPBE": [0.18, 0.48, 7.8, 8.7, 9.4], "bonds_at_the_saddle": "Rh–C 2.83 Å", "log10_prefactor": 13.0}, {"step": "Rh(acac)(CO)* → Rh(CO)* + acac*", "times": "7/8", "rev-vdW-DF2": [0.37, 0.82, 4.2, 5.7, 6.7], "r²SCAN+rVV10": [0.38, 0.75, 4.8, 6.2, 7.2], "optB88-vdW": [0.4, 0.84, 3.9, 5.5, 6.6], "RPBE": [0.32, 0.91, 3.2, 4.8, 6.0], "bonds_at_the_saddle": "Rh–O 3.12 Å", "log10_prefactor": 12.8}, {"step": "Rh(CO)* → Rh* + CO*", "times": "7/8", "rev-vdW-DF2": [-0.11, 0.23, 10.5, 11.0, 11.3], "r²SCAN+rVV10": [-0.09, 0.24, 10.4, 10.9, 11.2], "optB88-vdW": [-0.16, 0.17, 11.1, 11.5, 11.7], "RPBE": [-0.18, 0.12, 11.7, 11.9, 12.1], "bonds_at_the_saddle": "Rh–C 2.56 Å", "log10_prefactor": 13.0}, {"step": "Al(CH3)* → Al* + CH3*", "times": "3", "rev-vdW-DF2": [0.23, 0.61, 5.8, 6.9, 7.6], "r²SCAN+rVV10": [0.19, 0.61, 5.8, 6.9, 7.6], "optB88-vdW": [0.31, 0.65, 5.3, 6.5, 7.3], "RPBE": [0.66, 0.97, 1.9, 3.7, 4.9], "bonds_at_the_saddle": "Al–C 2.85 Å", "log10_prefactor": 12.2}, {"step": "CO* → C* + O*", "times": "3/8", "rev-vdW-DF2": [0.24, 2.0, -8.6, -5.0, -2.5], "r²SCAN+rVV10": [0.05, 2.01, -8.7, -5.1, -2.5], "optB88-vdW": [0.37, 2.13, -10.0, -6.1, -3.4], "RPBE": [0.64, 2.31, -11.9, -7.7, -4.8], "bonds_at_the_saddle": "C–O 1.87 Å", "log10_prefactor": 12.6}, {"step": "CO* + O* → CO2*", "times": "3/8", "rev-vdW-DF2": [0.68, 0.94, 2.1, 3.9, 5.1], "r²SCAN+rVV10": [0.67, 1.07, 0.8, 2.8, 4.1], "optB88-vdW": [0.71, 0.95, 2.0, 3.8, 5.0], "RPBE": [0.76, 0.96, 2.0, 3.7, 5.0], "bonds_at_the_saddle": "O–C 1.75 Å", "log10_prefactor": 12.1}, {"step": "CO2* → CO2(g)", "times": "3/8", "rev-vdW-DF2": [0.43, 0.43, 11.8, 12.6, 13.1], "r²SCAN+rVV10": [0.75, 0.75, 8.4, 9.8, 10.7], "optB88-vdW": [0.4, 0.4, 12.2, 12.9, 13.1], "RPBE": [-0.47, 0.0, 13.0, 13.1, 13.1], "log10_prefactor": 16.4}, {"step": "CH3* → CH2* + H*", "times": "3/2", "rev-vdW-DF2": [-0.22, 0.34, 10.2, 10.7, 11.0], "r²SCAN+rVV10": [-0.33, 0.34, 10.2, 10.7, 11.1], "optB88-vdW": [-0.08, 0.37, 9.9, 10.4, 10.8], "RPBE": [-0.04, 0.38, 9.7, 10.3, 10.7], "bonds_at_the_saddle": "C–H 1.66 Å", "log10_prefactor": 13.7}, {"step": "CH2* → CH* + H*", "times": "3/2", "rev-vdW-DF2": [-0.77, 0.02, 13.0, 13.1, 13.1], "r²SCAN+rVV10": [-0.81, 0.02, 13.0, 13.1, 13.1], "optB88-vdW": [-0.76, 0.05, 12.9, 12.9, 12.9], "RPBE": [-0.74, 0.03, 13.0, 13.1, 13.1], "bonds_at_the_saddle": "C–H 1.42 Å", "log10_prefactor": 13.3}, {"step": "CO* + CH* → CHCO*", "times": "5/8", "rev-vdW-DF2": [1.21, 1.51, -3.5, -0.7, 1.3], "r²SCAN+rVV10": [1.34, 1.62, -4.6, -1.6, 0.5], "optB88-vdW": [1.17, 1.53, -3.7, -0.8, 1.2], "RPBE": [1.23, 1.53, -3.7, -0.9, 1.1], "bonds_at_the_saddle": "C–C 1.59 Å", "log10_prefactor": 12.6}, {"step": "CHCO* + CO* → OCCHCO*", "times": "5/8", "rev-vdW-DF2": [0.97, 1.2, -0.8, 1.5, 3.1], "r²SCAN+rVV10": [0.96, 1.27, -1.5, 0.9, 2.5], "optB88-vdW": [0.96, 1.22, -1.0, 1.2, 2.9], "RPBE": [1.18, 1.25, -1.4, 0.9, 2.5], "bonds_at_the_saddle": "C–C 1.78 Å", "log10_prefactor": 12.0}, {"step": "CH* → C* + H*", "times": "7/8", "rev-vdW-DF2": [-0.2, 0.64, 7.6, 8.6, 9.3], "r²SCAN+rVV10": [-0.31, 0.61, 8.0, 9.0, 9.6], "optB88-vdW": [-0.14, 0.74, 6.7, 7.8, 8.7], "RPBE": [-0.11, 0.73, 6.7, 7.9, 8.7], "bonds_at_the_saddle": "C–H 1.39 Å", "log10_prefactor": 14.3}, {"step": "Rh(acac)* + H* → Rh* + Hacac*", "times": "1/8", "rev-vdW-DF2": [0.06, 1.16, 1.0, 3.2, 4.7], "r²SCAN+rVV10": [0.17, 1.32, -0.6, 1.8, 3.5], "optB88-vdW": [0.05, 1.13, 1.4, 3.5, 4.9], "RPBE": [-0.04, 1.1, 1.6, 3.7, 5.1], "bonds_at_the_saddle": "Rh–O 2.61 Å, O–H 1.39 Å", "log10_prefactor": 13.4}, {"step": "Hacac* → Hacac(g)", "times": "1/8", "rev-vdW-DF2": [2.13, 2.13, -3.0, 1.0, 3.7], "r²SCAN+rVV10": [2.62, 2.62, -8.2, -3.4, 0.0], "optB88-vdW": [2.11, 2.11, -2.8, 1.1, 3.8], "RPBE": [0.25, 0.25, 13.0, 13.1, 13.1], "log10_prefactor": 19.7}, {"step": "OCCHCO* + C* → CC(O)CHCO*", "times": "5/8", "rev-vdW-DF2": [0.56, 1.36, -1.4, 1.1, 2.9], "r²SCAN+rVV10": [0.67, 1.49, -2.7, 0.1, 2.0], "optB88-vdW": [0.52, 1.36, -1.3, 1.2, 3.0], "RPBE": [0.46, 1.36, -1.4, 1.2, 3.0], "bonds_at_the_saddle": "C–C 2.14 Å", "log10_prefactor": 13.1}, {"step": "CC(O)CHCO* + H* → CHC(O)CHCO*", "times": "5/8", "rev-vdW-DF2": [-0.04, 0.64, 5.9, 7.1, 8.0], "r²SCAN+rVV10": [-0.02, 0.69, 5.3, 6.7, 7.6], "optB88-vdW": [-0.1, 0.64, 5.9, 7.2, 8.0], "RPBE": [0.12, 0.65, 5.9, 7.1, 8.0], "bonds_at_the_saddle": "C–H 1.46 Å", "log10_prefactor": 12.8}, {"step": "CHC(O)CHCO* + H* → CH2C(O)CHCO*", "times": "5/8", "rev-vdW-DF2": [-0.38, 0.58, 6.5, 7.6, 8.4], "r²SCAN+rVV10": [-0.39, 0.63, 6.0, 7.2, 8.1], "optB88-vdW": [-0.45, 0.6, 6.4, 7.5, 8.3], "RPBE": [-0.35, 0.58, 6.5, 7.7, 8.4], "bonds_at_the_saddle": "C–H 1.59 Å", "log10_prefactor": 12.8}, {"step": "CH2C(O)CHCO* + C* → CH2C(O)CHC(C)O*", "times": "5/8", "rev-vdW-DF2": [1.03, 1.92, -6.5, -2.9, -0.4], "r²SCAN+rVV10": [1.3, 2.19, -9.4, -5.3, -2.4], "optB88-vdW": [0.93, 1.88, -6.1, -2.6, -0.1], "RPBE": [0.67, 1.67, -3.8, -0.7, 1.5], "bonds_at_the_saddle": "C–C 1.82 Å", "log10_prefactor": 13.9}, {"step": "CH2C(O)CHC(C)O* + H* → CH2C(O)CHC(CH)O*", "times": "5/8", "rev-vdW-DF2": [0.04, 0.68, 5.4, 6.7, 7.6], "r²SCAN+rVV10": [0.04, 0.73, 4.9, 6.3, 7.3], "optB88-vdW": [-0.03, 0.68, 5.4, 6.7, 7.6], "RPBE": [0.2, 0.68, 5.4, 6.7, 7.6], "bonds_at_the_saddle": "C–H 1.42 Å", "log10_prefactor": 12.7}, {"step": "CH2C(O)CHC(CH)O* + H* → CH2C(O)CHC(CH2)O*", "times": "5/8", "rev-vdW-DF2": [-0.24, 0.53, 7.1, 8.1, 8.8], "r²SCAN+rVV10": [-0.24, 0.57, 6.6, 7.7, 8.5], "optB88-vdW": [-0.32, 0.54, 7.0, 8.0, 8.7], "RPBE": [-0.25, 0.53, 7.1, 8.1, 8.8], "bonds_at_the_saddle": "C–H 1.61 Å", "log10_prefactor": 12.7}, {"step": "CH2C(O)CHC(CH2)O* + H* → CH3C(O)CHC(CH2)O*", "times": "5/8", "rev-vdW-DF2": [0.44, 0.7, 5.4, 6.8, 7.7], "r²SCAN+rVV10": [0.57, 0.77, 4.7, 6.2, 7.2], "optB88-vdW": [0.39, 0.73, 5.1, 6.5, 7.5], "RPBE": [0.29, 0.66, 5.8, 7.1, 8.0], "bonds_at_the_saddle": "C–H 1.41 Å", "log10_prefactor": 12.9}, {"step": "CH3C(O)CHC(CH2)O* + H* → acac*", "times": "5/8", "rev-vdW-DF2": [0.43, 0.72, 5.2, 6.6, 7.6], "r²SCAN+rVV10": [0.61, 0.79, 4.5, 6.0, 7.0], "optB88-vdW": [0.36, 0.75, 4.9, 6.3, 7.3], "RPBE": [0.03, 0.68, 5.7, 7.0, 7.9], "bonds_at_the_saddle": "C–H 1.43 Å", "log10_prefactor": 13.0}, {"step": "Al(CH3)* + acac* → Al(acac)(CH3)*", "times": "3/2", "rev-vdW-DF2": [-0.59, 0.55, 6.7, 7.7, 8.4], "r²SCAN+rVV10": [-0.62, 0.62, 5.9, 7.1, 7.9], "optB88-vdW": [-0.67, 0.51, 7.2, 8.1, 8.7], "RPBE": [-0.39, 0.61, 6.1, 7.2, 8.0], "bonds_at_the_saddle": "Al–O 3.57 Å", "log10_prefactor": 12.6}, {"step": "Al(acac)(CH3)* + CH3* → Al(acac)(CH3)2*", "times": "3/2", "rev-vdW-DF2": [0.66, 0.73, 4.1, 5.5, 6.4], "r²SCAN+rVV10": [0.71, 0.71, 4.5, 5.8, 6.7], "optB88-vdW": [0.52, 0.76, 3.8, 5.2, 6.2], "RPBE": [0.58, 0.93, 1.9, 3.7, 4.9], "bonds_at_the_saddle": "Al–C 2.78 Å", "log10_prefactor": 11.9}, {"step": "Al(acac)(CH3)2* → Al(acac)(CH3)2(g)", "times": "3/2", "rev-vdW-DF2": [2.38, 2.38, -5.0, -0.6, 2.5], "r²SCAN+rVV10": [2.98, 2.98, -11.4, -5.9, -2.0], "optB88-vdW": [2.4, 2.4, -5.2, -0.8, 2.4], "RPBE": [-0.12, 0.0, 13.0, 13.1, 13.1], "log10_prefactor": 20.4}, {"step": "Rh* → Rh(s)", "reaction_energy_eV": {"rev-vdW-DF2": -0.83, "r²SCAN+rVV10": -0.84, "optB88-vdW": -0.76, "RPBE": -0.67}}]}, {"dose": "Al(CH3)3", "sum": "3/2 Al(CH3)3(g) + 3 Al* → 9/2 Al(CH3)*", "steps": [{"step": "Al(CH3)3(g) → Al(CH3)3*", "times": "3/2", "rev-vdW-DF2": [-2.33, 0.0, 5.0, 4.9, 4.9], "r²SCAN+rVV10": [-2.85, 0.0, 5.0, 4.9, 4.9], "optB88-vdW": [-2.2, 0.0, 5.0, 4.9, 4.9], "RPBE": [-0.78, 0.0, 5.0, 4.9, 4.4]}, {"step": "Al(CH3)3* → Al(CH3)2* + CH3*", "times": "3/2", "rev-vdW-DF2": [-0.2, 0.03, 13.0, 13.1, 13.1], "r²SCAN+rVV10": [-0.18, 0.08, 13.0, 13.1, 13.1], "optB88-vdW": [-0.2, 0.01, 13.0, 13.1, 13.1], "RPBE": [-0.26, 0.0, 13.0, 13.1, 13.1], "bonds_at_the_saddle": "Al–C 2.79 Å", "log10_prefactor": 13.4}, {"step": "Al(CH3)2* → Al(CH3)* + CH3*", "times": "3/2", "rev-vdW-DF2": [-0.72, 0.06, 11.2, 11.3, 11.4], "r²SCAN+rVV10": [-0.71, 0.06, 11.1, 11.3, 11.3], "optB88-vdW": [-0.71, 0.07, 11.0, 11.2, 11.3], "RPBE": [-0.8, 0.14, 10.3, 10.6, 10.8], "bonds_at_the_saddle": "Al–C 2.38 Å", "log10_prefactor": 11.8}, {"step": "Al* + CH3* → Al(CH3)*", "times": "3", "rev-vdW-DF2": [-0.23, 0.38, 9.1, 9.8, 10.3], "r²SCAN+rVV10": [-0.19, 0.42, 8.6, 9.4, 10.0], "optB88-vdW": [-0.31, 0.35, 9.4, 10.0, 10.5], "RPBE": [-0.66, 0.31, 9.7, 10.4, 10.8], "bonds_at_the_saddle": "Al–C 2.85 Å", "log10_prefactor": 13.1}]}]}, "competing_reactions": {"fastest_steps_of_each_reactant_and_ligand": {"Rh(acac)(CO)2*": [{"step": "Rh(acac)(CO)2* → Rh(acac)(CO)* + CO*", "values": "as above"}, {"step": "Rh(acac)(CO)2* → Rh(CH3C(O)CHC(CH2)O)(CO)2* + H*", "rev-vdW-DF2": [-0.14, 0.5, 9.2, 9.9, 10.5], "r²SCAN+rVV10": [-0.26, 0.51, 9.1, 9.9, 10.4], "optB88-vdW": [-0.08, 0.53, 8.9, 9.7, 10.3], "RPBE": [0.04, 0.44, 9.8, 10.5, 10.9], "bonds_at_the_saddle": "C–H 1.44 Å", "log10_prefactor": 14.3}, {"step": "Rh(acac)(CO)2* → Rh(CO)2* + acac*", "rev-vdW-DF2": [0.15, 1.06, 2.7, 4.7, 6.0], "r²SCAN+rVV10": [0.22, 1.09, 2.3, 4.4, 5.8], "optB88-vdW": [0.14, 0.96, 3.7, 5.5, 6.8], "RPBE": [-0.12, 0.77, 5.7, 7.2, 8.2], "bonds_at_the_saddle": "Rh–O 2.65 Å", "log10_prefactor": 14.0}, {"step": "Rh(acac)(CO)2* → Rh(acac)(CO)2(g)", "rev-vdW-DF2": [4.09, 4.09, -23.7, -16.1, -10.8], "r²SCAN+rVV10": [4.88, 4.88, -32.2, -23.1, -16.7], "optB88-vdW": [4.0, 4.0, -22.8, -15.3, -10.1], "RPBE": [1.32, 1.32, 5.7, 8.2, 9.9], "log10_prefactor": 19.8}], "Al(CH3)3*": [{"step": "Al(CH3)3* → Al(CH3)2* + CH3*", "values": "as above"}, {"step": "Al(CH3)3* → Al(CH3)* + 2 CH3*, with no saddle by assumption", "note": "Many starts of Al(CH3)3* fell apart as they relaxed on the learned potential PET-MAD, so the simulation lets it split and rejoin with no saddle, beside any path that has one. DFT didn't test that.", "reaction_energy_eV": {"rev-vdW-DF2": -0.93, "r²SCAN+rVV10": -0.89, "optB88-vdW": -0.9, "RPBE": -1.06}}, {"step": "Al(CH3)3* → Al(CH3)3(g)", "rev-vdW-DF2": [2.33, 2.33, -5.1, -0.9, 2.0], "r²SCAN+rVV10": [2.85, 2.85, -10.7, -5.5, -1.9], "optB88-vdW": [2.2, 2.2, -3.7, 0.3, 3.0], "RPBE": [0.78, 0.78, 11.5, 12.8, 13.1], "log10_prefactor": 19.6}], "acac*": [{"step": "acac* → CH3C(O)CHC(CH2)O* + H*", "rev-vdW-DF2": [-0.43, 0.29, 10.1, 10.4, 10.6], "r²SCAN+rVV10": [-0.61, 0.18, 11.2, 11.3, 11.4], "optB88-vdW": [-0.36, 0.39, 9.0, 9.5, 9.8], "RPBE": [-0.03, 0.65, 6.2, 7.2, 7.9], "bonds_at_the_saddle": "C–H 1.43 Å", "log10_prefactor": 12.9}], "CO*": [{"step": "CO* → CO(g)", "rev-vdW-DF2": [2.12, 2.12, -6.1, -2.3, 0.3], "r²SCAN+rVV10": [2.33, 2.33, -8.4, -4.2, -1.3], "optB88-vdW": [2.06, 2.06, -5.5, -1.8, 0.7], "RPBE": [1.66, 1.66, -1.3, 1.7, 3.7], "log10_prefactor": 16.3}, {"step": "CO* → C* + O*", "values": "as above"}], "CH3*": [{"step": "CH3* → CH2* + H*", "values": "as above"}, {"step": "CH3* → CH3(g)", "rev-vdW-DF2": [2.21, 2.21, -6.4, -2.5, 0.2], "r²SCAN+rVV10": [2.2, 2.2, -6.3, -2.4, 0.3], "optB88-vdW": [2.13, 2.13, -5.6, -1.8, 0.8], "RPBE": [1.59, 1.59, 0.2, 3.0, 4.9], "log10_prefactor": 16.9}]}, "the_precursor_alone": {"about": "One dose and purge of the precursor on the clean face at 400 °C, in rev-vdW-DF2's simulation.", "gases_given_off_less_taken_up_per_nm2": {"CO(g)": 16, "H2(g)": 14, "Rh(acac)(CO)2(g)": -3.9}, "left_on_each_nm2": {"C*": 12}, "one_of_its_routes": "Rh(acac)(CO)2(g) → Rh(s) + 4 CO(g) + 7/2 H2(g) + 3 C*", "steps": [{"step": "Rh(acac)(CO)2(g) → Rh(acac)(CO)2*", "values": "as above"}, {"step": "Rh(acac)(CO)2* → Rh(CH3C(O)CHC(CH2)O)(CO)2* + H*", "values": "as above"}, {"step": "Rh(CH3C(O)CHC(CH2)O)(CO)2* → Rh(CO)2* + CH3C(O)CHC(CH2)O*", "rev-vdW-DF2": [-0.14, 0.44, 8.7, 9.5, 10.0], "r²SCAN+rVV10": [-0.13, 0.46, 8.5, 9.3, 9.9], "optB88-vdW": [-0.14, 0.41, 8.9, 9.7, 10.2], "RPBE": [-0.19, 0.38, 9.3, 10.0, 10.5], "bonds_at_the_saddle": "Rh–O 2.69 Å", "log10_prefactor": 13.3}, {"step": "CH3C(O)CHC(CH2)O* → CH2C(O)CHC(CH2)O* + H*", "rev-vdW-DF2": [-0.44, 0.26, 11.3, 11.6, 11.8], "r²SCAN+rVV10": [-0.57, 0.2, 12.0, 12.2, 12.3], "optB88-vdW": [-0.39, 0.34, 10.5, 10.9, 11.2], "RPBE": [-0.29, 0.38, 10.1, 10.6, 10.9], "bonds_at_the_saddle": "C–H 1.41 Å", "log10_prefactor": 13.9}, {"step": "CH2C(O)CHC(CH2)O* → CH2C(O)CHC(CH)O* + H*", "rev-vdW-DF2": [0.24, 0.77, 6.3, 7.6, 8.4], "r²SCAN+rVV10": [0.24, 0.81, 6.0, 7.2, 8.1], "optB88-vdW": [0.32, 0.86, 5.4, 6.8, 7.8], "RPBE": [0.25, 0.78, 6.3, 7.5, 8.4], "bonds_at_the_saddle": "C–H 1.61 Å", "log10_prefactor": 14.3}, {"step": "CH2C(O)CHC(CH)O* → CH2C(O)CHC(C)O* + H*", "rev-vdW-DF2": [-0.04, 0.64, 8.2, 9.2, 9.9], "r²SCAN+rVV10": [-0.04, 0.69, 7.6, 8.7, 9.5], "optB88-vdW": [0.03, 0.71, 7.4, 8.6, 9.4], "RPBE": [-0.2, 0.48, 9.8, 10.6, 11.1], "bonds_at_the_saddle": "C–H 1.42 Å", "log10_prefactor": 14.8}, {"step": "CH2C(O)CHC(C)O* → CH2C(O)CHCO* + C*", "rev-vdW-DF2": [-1.03, 0.89, 4.2, 5.8, 6.9], "r²SCAN+rVV10": [-1.3, 0.89, 4.2, 5.8, 6.9], "optB88-vdW": [-0.93, 0.95, 3.6, 5.3, 6.5], "RPBE": [-0.67, 1.0, 3.0, 4.8, 6.1], "bonds_at_the_saddle": "C–C 1.82 Å", "log10_prefactor": 13.6}, {"step": "CH2C(O)CHCO* → CHC(O)CHCO* + H*", "rev-vdW-DF2": [0.38, 0.96, 4.5, 6.1, 7.2], "r²SCAN+rVV10": [0.39, 1.02, 3.9, 5.6, 6.7], "optB88-vdW": [0.45, 1.05, 3.6, 5.3, 6.5], "RPBE": [0.35, 0.94, 4.8, 6.3, 7.3], "bonds_at_the_saddle": "C–H 1.59 Å", "log10_prefactor": 14.5}, {"step": "CHC(O)CHCO* → CC(O)CHCO* + H*", "rev-vdW-DF2": [0.04, 0.68, 7.7, 8.8, 9.6], "r²SCAN+rVV10": [0.02, 0.72, 7.3, 8.5, 9.3], "optB88-vdW": [0.1, 0.74, 7.0, 8.3, 9.1], "RPBE": [-0.12, 0.53, 9.3, 10.1, 10.7], "bonds_at_the_saddle": "C–H 1.46 Å", "log10_prefactor": 14.8}, {"step": "CC(O)CHCO* → OCCHCO* + C*", "rev-vdW-DF2": [-0.56, 0.8, 5.5, 7.0, 8.0], "r²SCAN+rVV10": [-0.67, 0.82, 5.3, 6.8, 7.9], "optB88-vdW": [-0.52, 0.84, 5.2, 6.7, 7.8], "RPBE": [-0.46, 0.9, 4.5, 6.1, 7.3], "bonds_at_the_saddle": "C–C 2.14 Å", "log10_prefactor": 14.0}, {"step": "Rh(CO)2* → Rh(CO)* + CO*", "rev-vdW-DF2": [0.14, 0.18, 10.3, 10.6, 10.8], "r²SCAN+rVV10": [0.11, 0.11, 11.1, 11.3, 11.4], "optB88-vdW": [0.18, 0.22, 9.9, 10.2, 10.5], "RPBE": [0.23, 0.35, 8.6, 9.2, 9.6], "bonds_at_the_saddle": "Rh–O 3.03 Å", "log10_prefactor": 12.2}, {"step": "OCCHCO* → CHCO* + CO*", "rev-vdW-DF2": [-0.97, 0.23, 11.4, 11.8, 12.1], "r²SCAN+rVV10": [-0.96, 0.31, 10.6, 11.2, 11.5], "optB88-vdW": [-0.96, 0.26, 11.1, 11.6, 11.9], "RPBE": [-1.18, 0.07, 13.0, 13.1, 13.1], "bonds_at_the_saddle": "C–C 1.78 Å", "log10_prefactor": 13.9}, {"step": "CHCO* → CO* + CH*", "rev-vdW-DF2": [-1.21, 0.3, 10.0, 10.5, 10.9], "r²SCAN+rVV10": [-1.34, 0.27, 10.3, 10.7, 11.1], "optB88-vdW": [-1.17, 0.36, 9.4, 10.0, 10.4], "RPBE": [-1.23, 0.3, 10.0, 10.5, 10.8], "bonds_at_the_saddle": "C–C 1.59 Å", "log10_prefactor": 13.1}, {"step": "Rh(CO)* → Rh* + CO*", "values": "as above"}, {"step": "CO* → CO(g)", "times": "4", "values": "as above"}, {"step": "CH* → C* + H*", "values": "as above"}, {"step": "2 H* → H2*, with no saddle by assumption", "times": "7/2", "note": "Many starts of H2* fell apart as they relaxed on the learned potential PET-MAD, so the simulation lets it split and rejoin with no saddle, beside any path that has one. DFT didn't test that.", "reaction_energy_eV": {"rev-vdW-DF2": 0.99, "r²SCAN+rVV10": 1.2, "optB88-vdW": 0.89, "RPBE": 0.8}}, {"step": "H2* → H2(g)", "times": "7/2", "rev-vdW-DF2": [0.05, 0.05, 11.3, 11.2, 11.2], "r²SCAN+rVV10": [0.08, 0.08, 11.0, 11.0, 11.0], "optB88-vdW": [0.07, 0.07, 11.1, 11.1, 11.1], "RPBE": [-0.05, 0.0, 12.4, 12.1, 11.9], "log10_prefactor": 11.7}, {"step": "Rh* → Rh(s)", "values": "as above"}]}, "by_thermodynamics": {"about": "Each reactant's most favourable overall reaction by itself or with the film, whatever its rate, among the calculated solids and this network's gases, by rev-vdW-DF2's free energy at 300 °C.", "Rh(acac)(CO)2": {"reaction": "Rh(acac)(CO)2(g) → Rh(s) + 13/4 C(s) + 2 CO2(g) + 7/4 CH4(g)", "electronic energy, and free energy at 200, 300 and 400 °C with each gas at 1 bar, in eV": {"rev-vdW-DF2": [-2.56, -4.16, -4.47, -4.76], "r²SCAN+rVV10": [-2.56, -4.16, -4.46, -4.75], "optB88-vdW": [-2.48, -4.07, -4.38, -4.67], "RPBE": [-2.2, -3.8, -4.1, -4.4]}, "agreement": "The functionals agree on the sign at 300 °C, where they differ by up to 0.37 eV, or 9% of its mean size."}, "Al(CH3)3": {"reaction": "Rh(s) + Al(CH3)3(g) → RhAl(s) + 3/4 C(s) + 9/4 CH4(g)", "electronic energy, and free energy at 200, 300 and 400 °C with each gas at 1 bar, in eV": {"rev-vdW-DF2": [-3.41, -3.72, -3.79, -3.85], "r²SCAN+rVV10": [-3.62, -3.93, -4.0, -4.06], "optB88-vdW": [-3.25, -3.56, -3.63, -3.69], "RPBE": [-3.27, -3.58, -3.65, -3.71]}, "agreement": "The functionals agree on the sign at 300 °C, where they differ by up to 0.37 eV, or 10% of its mean size."}}, "decomposition_in_the_gas": {"method": "Single points in Gaussian bases in our DFT code, on PBE0-D3(BJ) structures, for the single steps that a search with the learned potential OrbMol-v2 found likeliest. Saddles have transition-state theory's rates, and bonds that break without one a ceiling, from rejoining at every collision. The rates are for 10 Pa of the vapour in 100 Pa of N2, and are forward ones alone, so less is lost where the products rejoin. Surfaces, chains and routes of several steps aren't counted, and can be far faster. Against 5 measured rates of silanes' and aluminium alkyls' eliminations at high pressure, the rates were off by a mean factor of 18.1 in ωB97M-V, 19.8 in PBE0-D3(BJ) and 86.0 in r²SCAN-D4. As free-energy barriers, in ωB97M-V, 8 differences between them of over 0.2 eV (0.68 on average) were 29% off, and 100% had the right sign. So ωB97M-V missed our pass mark (tenfold, with differences under 50% off and 85% right in sign). No transition metal's rate was checked, nor the slowing at low pressure. These rates aren't in the simulation.", "Rh(acac)(CO)2": {"no_result": "It isn't given here."}, "Al(CH3)3": {"fastest_at_400_°C": "Al(CH3)3 → Al(CH3)2 + CH3", "log10 of a ceiling on the calculated channels' forward rate per second at 200, 300 and 400 °C": {"ωB97M-V": [-21.6, -14.8, -9.9], "PBE0-D3(BJ)": [-18.9, -12.6, -8.1], "r²SCAN-D4": [-17.6, -11.4, -7.1], "ωB97M(2)": [-21.1, -14.3, -9.6], "CCSD(T)": [-20.3, -13.7, -9.0]}}}}, "simulated_growth": {"about": "Simulated every 25 °C. Growth is the metal's atoms a nm² in the last cycle, and counts from 0.15. It's unlimited, as in chemical vapour deposition, if it's over 30 or if a dose of the precursor by itself still deposits over a quarter as much after 200 to 1,900 s of it, on the shared steps, which lack any traps or routes that this cycle's add. That deposit may then still be changing, by tenfold or more. What one reactant deposits otherwise is named at about that share, and etching is a net loss of the metal. Such rates assume an endless supply of gas. Self-limited growth needn't be saturated, since the cycle may clear the residues that stop a reactant by itself. A window is where growth is self-limited, the metal's share of the deposit is within 9 at.% of the film's, the precursor doesn't go on depositing with its residues, and no foreign solid is named. One is named only if it's favoured at the end of every dose (in unlimited growth, of the precursor's), among the elements and the incomplete set of compounds, nearly all binary, that were calculated. The face also has to hold over one atom a nm² of each of its foreign elements, even if only in whole ligands, so a solid may be favoured within a window too. Of several, the one that gains most for each of its atoms is named, though another may be more stable. All four functionals put every checked deposition from a halide, a carbonyl or RuO4 too far uphill, by about half of its enthalpy's mean size, so a lack of growth, or etching, may be false even where they agree.", "doubt": "The precursor's carbon has no sink in the model's main runs, so any that stays shuts the face, and limits the growth by assumption. A lack of deposition by the precursor alone, or a window's upper end, is therefore no sign that it's stable. In the other limit, if its carbon can also become graphite with no barrier, which may be too easy, the precursor alone first goes on depositing at 125 °C in rev-vdW-DF2. Only bare C atoms and chains become graphite, so any other fragments can jam the face, and delay that by over 100 K. Near or below the simulated amounts of C*, DFT's layers rebuild the face or react, so their saturation is unsure, and a real face may go on reacting.", "rev-vdW-DF2": {"outcomes": {"50 to 650 °C": "no growth of Rh, with solid C favoured"}, "°C": [100, 150, 200, 250, 300, 350, 400], "Rh in a cycle": [0, 0, 0, 0, 0, 0, 0], "Rh from the precursor alone, with no sink for its carbon": [0.0092, 0.02, 0, 0, 0, 0, 0], "Rh from the precursor alone, if its residues can form solids, and its carbon graphite, with no barrier": [0.0055, 1.6, 5.9, 91, 1600, 15000, 83000], "still_changing_in_the_last_cycle": "575 to 600 °C", "C left in broken ligands by its first dose": [10, 13, 11, 12, 12, 12, 12], "at_400_°C_where_the_cycles_give_no_growth": {"left_on_each_nm2": {"C*": 16, "Al*": 13, "Al(CH3)*": 8.2}}}, "r²SCAN+rVV10": {"outcomes": {"50 to 650 °C": "no growth of Rh, with solid C favoured"}, "°C": [100, 150, 200, 250, 300, 350, 400], "Rh in a cycle": [0, 0, 0, 0, 0, 0, 0], "Rh from the precursor alone, with no sink for its carbon": [0, 0, 0, 0, 0, 0, 0], "Rh from the precursor alone, if its residues can form solids, and its carbon graphite, with no barrier": [0, 0.013, 3.5, 12, 160, 1700, 15000], "C left in broken ligands by its first dose": [10, 11, 16, 11, 12, 12, 12], "at_400_°C_where_the_cycles_give_no_growth": {"left_on_each_nm2": {"C*": 16, "Al*": 12, "Al(CH3)*": 8.6}}}, "optB88-vdW": {"outcomes": {"50 to 650 °C": "no growth of Rh, with solid C favoured"}, "°C": [100, 150, 200, 250, 300, 350, 400], "Rh in a cycle": [0, 0, 0, 0, 0, 0, 0], "Rh from the precursor alone, with no sink for its carbon": [0.009, 0, 0, 0, 0, 0, 0], "Rh from the precursor alone, if its residues can form solids, and its carbon graphite, with no barrier": [0.0093, 0.096, 4.3, 40, 760, 10000, 82000], "still_changing_in_the_last_cycle": "600 to 650 °C", "C left in broken ligands by its first dose": [11, 16, 14, 12, 12, 12, 12], "at_400_°C_where_the_cycles_give_no_growth": {"left_on_each_nm2": {"C*": 14, "Al*": 14, "Al(CH3)*": 8.6}}}, "RPBE": {"outcomes": {"50 to 650 °C": "no growth of Rh, with solid C favoured"}, "°C": [100, 150, 200, 250, 300, 350, 400], "Rh in a cycle": [0, 0, 0, 0, 0, 0, 0], "Rh from the precursor alone, with no sink for its carbon": [0, 0, 0, 0, 0, 0, 0], "Rh from the precursor alone, if its residues can form solids, and its carbon graphite, with no barrier": [0.13, 1.7, 1.7, 2.6, 1.1, 0.52, 0.28], "C left in broken ligands by its first dose": [5.7, 4.3, 5.2, 5.8, 5.3, 4.8, 4.5], "at_400_°C_where_the_cycles_give_no_growth": {"left_on_each_nm2": {"C*": 12, "Al*": 11, "Al(CH3)*": 6.9}}}, "rev-vdW-DF2, if every adsorbate crowds every other": {"50 to 650 °C": "no growth of Rh, with solid C favoured"}}, "one_simulated_cycle": {"about": "Cycle 100 of rev-vdW-DF2's simulation at 400 °C, on each nm². Only the largest amounts are given.", "doses": [{"dose": "Rh(acac)(CO)2", "gases_given_off_less_taken_up": {}, "left_after_its_purge": {"C*": 16, "Al*": 13, "Al(CH3)*": 8.2}}, {"dose": "Al(CH3)3", "gases_given_off_less_taken_up": {"CH4(g)": 0.0091, "Al(CH3)3(g)": -0.0073}, "left_after_its_purge": {"C*": 16, "Al*": 13, "Al(CH3)*": 8.2}}], "atoms_still_piling_up_in_each_cycle": {"Al": 0.0073}}, "simulated_window_up_to_400_°C": {"rev-vdW-DF2": "none", "r²SCAN+rVV10": "none", "optB88-vdW": "none", "RPBE": "none", "agreement": "No functional has one.", "rev-vdW-DF2, if every adsorbate crowds every other": "none", "rev-vdW-DF2, if the steps whose tops weren't found have no barrier": "none"}}